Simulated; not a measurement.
{"formula": "InAlAs2", "space_group": "R3m", "property": "a calculation that gave no result", "of": {"calculation": "a search for hops corrected in HSE06", "settings": {"ion": "Al", "by": "interstitial", "directions": 1}}, "method": {"name": "a search for hops corrected in HSE06, for the crystal as relaxed in r²SCAN+rVV10", "program": "dft"}, "caution": "The crystal's structure or ground state is in some doubt; see the notes after the results.", "structure": {"cell": {"a": 4.149, "c": 20.368}, "sites": [["In", "3a", 0, 0, 0], ["Al", "3a", 0, 0, 0.4989], ["As", "3a", 0, 0, 0.1293], ["As", "3a", 0, 0, 0.6186]], "relaxed_in": "r²SCAN+rVV10", "starting_structure": "a guess, made by putting other elements into another crystal's structure, and relaxing or resizing it with learned potentials"}, "ground_state": {"method": "r²SCAN+rVV10", "program": "dft", "energy_above_hull_meV_per_atom": 25, "magnetic_order": "none"}, "notes_on_the_results": {"notes": ["No barrier is given for interstitial Al, since HSE06's saddle wasn't reached in 10 steps. The search ran in the learned potential PET-MAD, in a supercell of 64 atoms that repeats every 11.7 Å, with the crystal's lattice held. The interstitial is made by adding Al³⁺, against a uniform background charge. A real interstitial may take a lower charge than that. The lattice is r²SCAN+rVV10's, and HSE06's own could give another barrier. Nothing is added to HSE06 for the dispersion forces that the ground state's method has. r²SCAN+rVV10 by the DFT code ran first, and put the saddle that seems to limit the path at 1.28 eV above one form of the interstitial, which needn't be the lowest in r²SCAN+rVV10, with no correction for the cell's size. That isn't HSE06's value. As the potential relaxes it in this supercell, without DFT, the interstitial can rest in several forms. Form A is at (0.67, 0.33, 0.58), with 4 As at 2.49 Å, 3 Al at 3.04 Å and 3 In at 3.11 Å. Form B, which is 0.53 eV higher, is at (0.33, 0.67, 0.55), with 3 Al at 2.71 Å, 6 As at 2.72 to 3.02 Å and 1 In at 2.76 Å. Form C, which is 0.58 eV higher, is at (0.33, 0.67, 0.41), with 4 As at 2.57 Å, 3 Al at 3.04 Å and 3 In at 3.09 Å. Form D, which is 0.71 eV higher, is at (0.00, 0.00, 0.35), with 3 As at 2.65 Å, 1 Al at 2.69 Å and 3 In at 2.77 Å. Energies are counted from the interstitial's lowest form, and the potential's values, in the same supercell, are in brackets. Those values, all of the potential's other figures below and the lengths of the hops come from structures that the potential relaxed and DFT didn't. The interstitial's hops calculated in HSE06 are one from form A to form B, of 2.47 Å, with its saddle at 1.29 eV (1.06); one from form C to form D, of 2.73 Å, at 1.59 eV (1.32). DFT's steps broke off before they had settled the saddle at 1.59 eV, so that energy is only the last step's, and is no result. The potential's own energies, on structures that it relaxed and DFT didn't, give 1.06 eV in this supercell. Taken as they stand, DFT's give a path in the ab plane at 1.29 eV. That figure comes from a run that broke down, so it is no result. In the supercell the potential has 1.06 eV for the saddle that limits its own easiest path, and on the same structures, with no atom moved, a second potential, PET-OMat, has 0.97 eV.", "The remaining notes are on the crystal's structure and ground state.", "The crystal lies 25 meV per atom above another structure of this formula, one from Alexandria in space group I-42d.", "At its size, the gap in r²SCAN+rVV10 is typically 20 to 40% too narrow, by our tests, and can be under half the real one."]}, "run_times": {"this_calculation": ["HSE06 single point, 15 runs: from 7 s (4 atoms, 49 k-points) to 1.7 min (65 atoms, 1 k-point, charged cell) on 16 vCPUs (AMD EPYC), summing to 20 min.", "r²SCAN+rVV10 single point, 12 runs: from 4 s (4 atoms, 49 k-points) to 52 s (65 atoms, 1 k-point, charged cell) on 4 vCPUs (AMD EPYC), summing to 7.1 min.", "The learned potential PET-MAD, relaxations and nudged elastic bands for an interstitial's hops, then single points of the smaller cell in PET-OMat (65 atoms, at least 7 paths, minima and saddles relaxed again with 257 atoms): 18 min on 16 vCPUs (AMD EPYC).", "The learned potential PET-MAD, finite-difference Hessian to precondition DFT's steps, 3 runs (65 atoms): 35 to 41 s each on 4 vCPUs (Intel Xeon), summing to 1.9 min.", "Together these used 11 vCPU-hours."]}}